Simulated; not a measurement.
{"formula": "CeNi2P2", "space_group": "I4/mmm", "property": "plasma frequency and Fermi velocity", "method": {"name": "r²SCAN", "program": "The DFT code and BoltzTraP2 26.3.1", "known_error": "In our tests on 28 metals, its plasma frequencies missed the measured ones by 13% in the median and were mostly too high, most of all in the magnets Fe and FeSn, at 1.7 and 2.6 times the measured."}, "notes": ["BoltzTraP2 interpolated the bands from 240 irreducible k-points. The sums over the Fermi surface are at 300 K, without spin–orbit coupling, averaged over magnetic domains. The plasma frequency is Drude's, unscreened. All electrons are taken to have one mean free path λ, which isn't calculated. Correlations that make electrons heavier are left out.", "These are the figures of the magnetic order that is given, and can change much with that order.", "Where Ce's 4f states lie at the Fermi level, their correlation can make the real velocity and plasma frequency far lower.", "The remaining notes are on the crystal's structure and ground state.", "A real form can lie above another if it is made at high pressure or temperature. DFT can also misrank two forms, as r²SCAN puts rutile above anatase, and hcp Co above bcc.", "r²SCAN leaves the 4f electron of trivalent Ce at the Fermi level, which can make an insulator a metal. A partly filled 4f shell has several states in r²SCAN, and a calculation can end in one that is up to 0.1 eV per atom above the lowest.", "r²SCAN can give a metal moments that are too large, or that the real one lacks, and can choose the wrong order."], "caution": "The crystal's structure or ground state is in some doubt; see the notes after the results.", "structure": {"cell": {"a": 3.906, "c": 9.677}, "sites": [["Ce", "2a", 0, 0, 0], ["Ni", "4d", 0, 0.5, 0.25], ["P", "4e", 0, 0, 0.37]], "relaxed_in": "r²SCAN", "starting_structure": "a calculated one from the Materials Project"}, "values": {"plasma_frequency_eV": 2.66, "rms_fermi_velocity_1e5_m_per_s": 2.96, "resistivity_times_mean_free_path_1e-16_ohm_m2": 21.7, "lowest_plasma_frequency_eV": 2.56, "highest_plasma_frequency_eV": 2.84, "resistivity_times_mean_free_path_along_best_axis_1e-16_ohm_m2": 21.0, "resistivity_times_mean_free_path_along_worst_axis_1e-16_ohm_m2": 22.1}, "ground_state": {"method": "r²SCAN", "program": "dft", "energy_above_hull_meV_per_atom": 35, "magnetic_order": "antiferromagnetic"}, "notes_on_the_results": {"notes": ["The plasma frequency is 2.56 eV in the ab plane and 2.84 along c, with a root mean square of 2.66. On their own k-mesh, these sums have 0.46 states per eV and atom at the Fermi level.", "The resistivity times λ is 22.1 × 10⁻¹⁶ Ω m² in the ab plane and 21.0 along c, with a harmonic mean of 21.7.", "The remaining notes are on the crystal's structure and ground state.", "The crystal lies 35 meV per atom above another structure of this formula, one built by analogy with a form of ThNi₂P₂, in space group Pnma."]}, "run_times": {"this_property": ["r²SCAN single point with band energies, 3 runs (10 atoms, 600 k-points, spin-polarised): from 68 s (bands at 100 k-points) to 84 s (bands at 320 k-points) on 16 vCPUs (AMD EPYC), summing to 3.8 min.", "BoltzTraP2, band interpolation and Boltzmann transport, 2 runs (10 atoms, 14 bands): 4 s (100 irreducible k-points) and 5 s (240 irreducible k-points) on 4 vCPUs (AMD EPYC).", "Together these used 61 vCPU-minutes."]}}